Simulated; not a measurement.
{"formula": "BaCu2SnS4", "space_group": "C2", "property": "Mössbauer parameters", "of": {"nucleus": "119Sn"}, "method": {"name": "r²SCAN", "program": "dft", "known_error": "In our tests its isomer shifts missed 27 measured ones by 0.12 mm/s on average, and its splittings were typically a quarter off, and too large for tin(II)."}, "notes": ["The parameters are for atoms at rest. Velocities are for the γ ray of 23.87 keV. The splitting has the sign of eQVzz, for the excited level's tabulated quadrupole moment Q of −132 mb (Stone, IAEA, INDC(NDS)-0833, 2021).", "The isomer shift is against CaSnO₃ or SnO₂, from the density at the nucleus by a straight line that is fitted to the measured shifts of 27 sites. How well it ranks similar crystals hasn't been tested.", "Spin–orbit coupling is left out, which can move the gradients at and beside Sn. In our tests it moved some heavy elements' by next to nothing, and Bi's in Bi₂Se₃ by over half.", "The remaining notes are on the crystal's structure and ground state.", "r²SCAN puts Cu's and Ag's filled d levels too high, so such a compound's gap is typically 0.6 to 1.1 eV too narrow, and can close."], "values": {"sites": {"Sn": {"isomer_shift_mm_per_s": 1.5, "quadrupole_splitting_mm_per_s": -0.34, "Vzz_1e21_V_per_m2": 4.1, "asymmetry": 0.18, "Vzz_axis": "at 78° to its shortest bond (to S)"}}}, "structure": {"cell": {"a": 10.816, "b": 6.32, "c": 7.514, "beta": 131.18}, "sites": [["Ba", "2a", 0, 0, 0], ["Cu", "4c", 0.2003, 0.9423, 0.6227], ["Sn", "2b", 0, 0.505, 0.5], ["S", "4c", 0.1715, 0.7397, 0.8357], ["S", "4c", 0.1765, 0.2696, 0.4968]], "relaxed_in": "r²SCAN", "starting_structure": "a calculated one from the Alexandria database"}, "ground_state": {"method": "r²SCAN", "program": "dft", "energy_above_hull_meV_per_atom": 29, "magnetic_order": "none"}, "notes_on_the_results": {"notes": ["By Löwdin's projections, Sn's valence shell holds 1.20 s and 1.99 p electrons, of which the p orbital along the axis of Vzz holds 0.65 electrons, and the two across it 0.67 each on average. These counts move charge from anions to cations, so they compare only between sites with like neighbours, and to about 0.03 electron. In our tests an imbalance of under 0.2 electron followed the gradient poorly. In a few test crystals an s electron was worth about +3.6 mm/s of shift, and a p electron −0.4.", "The remaining notes are on the crystal's structure and ground state.", "The crystal lies 29 meV per atom above another structure of this formula, one from the Materials Project in space group P3_121."]}, "run_times": {"this_property": ["r²SCAN single point with electric field gradients (8 atoms, 6×6×6 k-mesh): 24 s on 4 vCPUs (AMD EPYC).", "r²SCAN single point (8 atoms, 6×6×6 k-mesh): 34 s on 4 vCPUs (AMD EPYC).", "Together these used 3.9 vCPU-minutes."]}}